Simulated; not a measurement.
{"formula": "LaCu3Si2", "space_group": "C2/m", "property": "electric field gradients and quadrupole couplings", "method": {"name": "r²SCAN", "program": "dft", "known_error": "In our tests on 74 crystals, 83 quadrupole couplings of various elements lay typically 10% from the measured ones, and within 25% four times in five, though small ones can be far off."}, "notes": ["The gradients are for atoms at rest. Vzz is the tensor's principal value of largest size. A coupling is the size of eQVzz/h, for the isotope's tabulated quadrupole moment Q (Stone, IAEA, INDC(NDS)-0833, 2021). A site's number counts its element's sites in the structure's order."], "caution": "Some of these results are doubtful; see the notes after them.", "structure": {"cell": {"a": 15.031, "b": 4.011, "c": 7.13, "beta": 114.08}, "sites": [["La", "4i", 0.1542, 0, 0.0785], ["Cu", "4i", 0.0301, 0, 0.3626], ["Cu", "4i", 0.315, 0, 0.5529], ["Cu", "4i", 0.4094, 0, 0.3409], ["Si", "4i", 0.1826, 0, 0.6572], ["Si", "4i", 0.4798, 0, 0.8194]], "relaxed_in": "r²SCAN", "starting_structure": "a calculated one from the Alexandria database"}, "values": {"sites": {"La": {"Vzz_1e21_V_per_m2": -2.33, "asymmetry": 0.96, "isotope": "139La", "quadrupole_coupling_size_MHz": 11.6, "highest_NQR_line_MHz": 2.24}, "Cu1": {"Vzz_1e21_V_per_m2": -0.87, "asymmetry": 0.71, "Vzz_axis": "at 58° to its shortest bond (to Si)", "isotope": "63Cu", "quadrupole_coupling_size_MHz": 4.65, "highest_NQR_line_MHz": 2.51}, "Cu2": {"Vzz_1e21_V_per_m2": -0.59, "asymmetry": 0.6, "Vzz_axis": "towards a neighbouring Cu", "isotope": "63Cu", "quadrupole_coupling_size_MHz": 3.14, "highest_NQR_line_MHz": 1.66}, "Cu3": {"Vzz_1e21_V_per_m2": -2.37, "asymmetry": 0.94, "Vzz_axis": "towards a neighbouring Si", "isotope": "63Cu", "quadrupole_coupling_size_MHz": 12.6, "highest_NQR_line_MHz": 7.16}, "Si1": {"Vzz_1e21_V_per_m2": -1.24, "asymmetry": 0.55}, "Si2": {"Vzz_1e21_V_per_m2": 2.6, "asymmetry": 0.21}}}, "ground_state": {"method": "r²SCAN", "program": "dft", "energy_above_hull_meV_per_atom": 53, "magnetic_order": "none"}, "notes_on_the_results": {"notes": ["At Cu2, a coarser mesh of k-points changes the gradient by 9%.", "By Löwdin's projections, Cu1's d orbitals hold 9.71 electrons, and dxy + dx²−y² − (dxz + dyz)/2 − dz² is +0.01, with z along the axis of Vzz; Cu2's d orbitals hold 9.69 electrons, and dxy + dx²−y² − (dxz + dyz)/2 − dz² is +0.03, with z along the axis of Vzz; Cu3's d orbitals hold 9.71 electrons, and dxy + dx²−y² − (dxz + dyz)/2 − dz² is +0.04, with z along the axis of Vzz. These counts move charge from anions to cations, so they compare only between sites with like neighbours, and to about 0.03 electron. A positive imbalance makes Vzz more positive, but uneven p orbitals, which aren't counted, often outweigh it.", "At La, Si1 and Si2, a coarser mesh of k-points may change the gradient by up to a quarter, or by 0.04 × 10²¹ V/m² where it is small.", "Where the asymmetry is near 1, Vzz's sign and axis say little."]}, "run_times": {"this_property": ["r²SCAN single point with electric field gradients, 2 runs (12 atoms): 18 s (480 k-points) and 48 s (1,024 k-points) on 16 vCPUs (AMD EPYC).", "r²SCAN single point (12 atoms, 480 k-points): 24 s on 16 vCPUs (AMD EPYC).", "Together these used 24 vCPU-minutes."]}}